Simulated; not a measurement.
{"formula": "Ca2Ag5Al5", "space_group": "Amm2", "property": "relaxed structure and formation energy", "method": {"name": "r²SCAN", "program": "dft", "known_error": "On alloys and other crystals with few anions or none in our tests, it missed measured formation enthalpies by 0.05 eV per atom and volumes by 1.5% on average. Its competing phases and elements may have used any of our builds. Put on one zero, their energies agreed within 0.13 meV per atom in nine of ten, but about one magnetic run in fifty ended in another state."}, "notes": ["A learned potential took the relaxation's first steps, and DFT finished it. No distortion of lower symmetry was looked for, except any that an order of spins or orbitals brings, so the crystal may be unstable against one.", "The hull is built from a list of measured and predicted phases of these elements, in the same method. Most of those were relaxed by a learned potential and then loosely by DFT, which in a few left the potential's cell as it was.", "In our tests the cohesive energies of 22 transition metals missed by 0.4 eV per atom on average, and a compound carries its elements' errors in proportion.", "The states at the Fermi level are averaged over about 0.1 eV.", "A label such as Ca1 counts that element's sites, in the structure's order.", "The formation energy is relative to fcc Ca, fcc Ag and fcc Al."], "structure": {"cell": {"a": 5.354, "b": 10.256, "c": 8.842}, "sites": [["Ca", "2a", 0, 0, 0], ["Ca", "2b", 0.5, 0, 0.3772], ["Ag", "2a", 0, 0, 0.6324], ["Ag", "4d", 0, 0.1908, 0.4041], ["Ag", "4e", 0.5, 0.1818, 0.9467], ["Al", "2b", 0.5, 0, 0.746], ["Al", "8f", 0.2504, 0.2234, 0.6737]], "relaxed_in": "r²SCAN", "before_relaxation": {"source": "a guess, made by putting other elements into another crystal's structure, and relaxing or resizing it with learned potentials", "space_group": "Amm2", "cell": {"a": 5.339, "b": 10.325, "c": 8.814}, "sites": [["Ca", "2a", 0, 0, 0], ["Ca", "2b", 0.5, 0, 0.3692], ["Ag", "2a", 0, 0, 0.6276], ["Ag", "4d", 0, 0.1831, 0.3961], ["Ag", "4e", 0.5, 0.1821, 0.9423], ["Al", "2b", 0.5, 0, 0.7434], ["Al", "8f", 0.2506, 0.2222, 0.6691]]}}, "values": {"formation_energy_eV_per_atom": -0.252, "energy_above_hull_meV_per_atom": 37, "cohesive_energy_eV_per_atom": 3.29, "band_gap_eV": 0.0, "states_at_fermi_level_per_eV_per_atom": 0.27, "unenhanced_sommerfeld_coefficient_mJ_per_K2_per_mol_of_atoms": 0.63, "density_g_per_cm3": 5.16, "volume_Å3_per_atom": 20.23, "magnetic_order": "none", "dimensions_of_bonding": 3, "is_polar": true, "nearest_neighbours_Å": {"Ag–Al": 2.57, "Ca–Ag": 3.25, "Ca–Al": 3.26}, "neighbours": {"Ca1": "9 Ag (7 at 3.25 to 3.30 and 2 at 4.07 Å) and 6 Al at 3.49 Å [4 more Al at 3.92 Å]", "Ca2": "5 Al (1 at 3.26 and 4 at 3.61 Å) and 8 Ag (6 at 3.32 and 2 at 3.50 Å)", "Ag1": "6 Al (4 at 2.68 and 2 at 2.86 Å), 2 Ag at 2.81 Å and 3 Ca (1 at 3.25 and 2 at 3.50 Å)", "Ag2": "4 Al (2 at 2.59 and 2 at 2.76 Å), 3 Ag (1 at 2.81 and 2 at 3.00 Å) and 4 Ca (1 at 3.28, 2 at 3.32 and 1 at 4.07 Å) [2 more Ag at 3.91 to 3.98 Å]", "Ag3": "5 Al (1 at 2.57, 2 at 2.60 and 2 at 2.79 Å), 2 Ag at 3.00 Å and 3 Ca (2 at 3.30 and 1 at 3.32 Å)", "Al1": "4 Ag (2 at 2.57 and 2 at 2.86 Å), 4 Al at 2.73 Å and 3 Ca (1 at 3.26 and 2 at 3.49 Å)", "Al2": "5 Ag at 2.59 to 2.79 Å, 3 Al (1 at 2.67, 1 at 2.68 and 1 at 2.73 Å) and 2 Ca at 3.49 and 3.61 Å"}, "lowest_mixture_of_other_formulas": [{"formula": "CaAg2Al3", "space_group": "P6/mmm", "share_of_atoms": 0.5, "formation_energy_eV_per_atom": -0.302, "structure_is_from": "Alexandria"}, {"formula": "CaAg3Al2", "space_group": "Cmmm", "share_of_atoms": 0.5, "formation_energy_eV_per_atom": -0.275, "structure_is_by_analogy": true}], "energy_above_that_mixture_meV_per_atom": 37}, "notes_on_the_results": {"notes": ["Another structure of this formula, one built by analogy with a form of Sr₂Ag₅Al₅, in space group Pmmm, lies 35 meV per atom below the crystal. That structure has a formation energy of −0.287 eV per atom and 19.3 Å³ per atom, and is listed with 12 atoms in its primitive cell. On its own mesh of k-points, that structure's gap is zero in r²SCAN.", "The relaxed crystal is itself among the listed phases, one built by analogy with a form of Ba₂Ag₅Al₅.", "No lower state came from starting with parallel spins.", "Its electrons could fill whole bands, but these overlap the next by at least 1.28 eV."]}, "run_times": {"relaxation_and_ground_state": ["The learned potential PET-MAD, first guess at the structure, which DFT may not use (12 atoms): 11 s on 4 vCPUs (AMD EPYC).", "r²SCAN single point, 5 runs (12 atoms): from 12 s (128 k-points, light settings) to 36 s (128 k-points, spin-polarised, light settings) on 4 vCPUs (Intel Xeon), summing to 2.2 min.", "r²SCAN relaxation (12 atoms, 180 k-points, 5 steps): 10 s on 16 vCPUs (AMD EPYC).", "r²SCAN single point with band energies (12 atoms, 192 k-points, bands at 171 k-points): 11 s on 16 vCPUs (AMD EPYC).", "Together these used 15 vCPU-minutes."]}}